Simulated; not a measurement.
{"formula": "NaBiCoCl6", "space_group": "P-31c", "property": "refractive index and optical absorption", "method": {"name": "r²SCAN+U+rVV10 by independent particles, moved to HSE06's gap, without excitons, local fields, phonons or spin–orbit coupling", "program": "dft", "known_error": "We have no test on magnets, and in our tests on 54 other crystals with direct gaps over 1.2 eV, it missed the refractive index measured below the gap by 3% on average."}, "notes": ["In a magnet one shift for all transitions is crude, and those within an ion's own shell, which colour many such crystals, are missing. If p, d or f levels of Bi form a band edge, spin–orbit coupling mixes them, which can brighten a weak or forbidden transition, though not one that parity forbids, and can shrink the spread between polarisations.", "Spin–orbit coupling, which is left out, narrows the band gap by an estimated 0.16 eV, and may move the onsets by as much.", "The onsets share the error of HSE06's gap. In our tests on 44 magnetic insulators of 3d metals, HSE06 missed the measured gap, mostly an edge of absorption, by 0.7 eV on average, and was usually too wide.", "The remaining notes are on the crystal's structure and ground state.", "In our tests on five chlorides and bromides, the gap in r²SCAN with a U was up to 1.5 eV too narrow.", "With spin–orbit coupling a gap in r²SCAN+U+rVV10 is usually too narrow, so it needn't be nearer the real one than the gap without.", "r²SCAN+U+rVV10 can choose the wrong magnetic order, or give one to a crystal that really has none."], "caution": "Some of these results are doubtful; see the notes after them.", "structure": {"cell": {"a": 6.632, "c": 11.88}, "sites": [["Na", "2b", 0, 0, 0], ["Bi", "2c", "1/3", "2/3", 0.25], ["Co", "2d", "2/3", "1/3", 0.25], ["Cl", "12i", 0.0297, 0.366, 0.6296]], "relaxed_in": "r²SCAN+U+rVV10 (U = 2.3 eV on Co)", "starting_structure": "a calculated one from the Alexandria database"}, "values": {"refractive_index_at_long_wavelengths": 1.92, "electronic_permittivity": 3.67, "refractive_index_at_589_nm": 1.97, "refractive_index_at_589_nm_by_polarisation": {"across c": 1.99, "along c": 1.91}, "birefringence_at_long_wavelengths": 0.069, "birefringence_at_589_nm": 0.077, "abbe_number": 25, "onset_of_direct_absorption_at_1_per_μm_eV": 4.1, "onset_above_band_gap_eV": 0.01, "onset_of_direct_absorption_at_10_per_μm_eV": 5.32, "direct_absorption_at_589_nm_per_μm": 0, "efficiency_of_an_ideal_solar_cell_0.5_μm_thick_by_direct_absorption_percent": 0.0}, "ground_state": {"method": "r²SCAN+U+rVV10", "program": "dft", "energy_above_hull_meV_per_atom": 13, "magnetic_order": "antiferromagnetic", "kind_of_order_is_decided_in_this_method": false}, "notes_on_the_results": {"notes": ["Every transition is moved up by 0.95 eV, which makes the least direct gap 4.10 eV, as in HSE06. That is also its band gap, to within 0.02 eV.", "The transition across r²SCAN+U+rVV10's least direct gap, at M, is weak: its Kane energy 2|p|²/m is 0.12 eV, as a mean over polarisations (0.18 across c and 0.00 along c). The first transition at that point whose mean Kane energy is 1 eV or more lies 1.45 eV higher.", "Some polarisation reaches 1 per μm at 4.10 eV, but from 4.36 to 4.53 eV none does, and only at 4.56 eV do they all. By axis, it is first reached at 4.10 eV across c and 4.56 eV along c. In between, the strongest absorption falls back to 0.12 per μm, at 4.48 eV.", "Up to 11 eV, the mean ε₂, smoothed by 0.1 eV, has peaks of 0.52 at 4.9 eV, 6.8 at 6.0 eV and 6.0 at 7.1 eV.", "A weaker band lies below the main absorption, and the onset at 1 per μm may be either's.", "The remaining notes are on the crystal's structure and ground state.", "The magnetic order is undecided, since the lowest states are too close to rank with confidence."]}, "run_times": {"this_property": ["HSE06 single point with band energies (18 atoms, 18 k-points, bands at 5 k-points, spin-polarised): 1.9 min on 16 vCPUs (AMD EPYC).", "r²SCAN+U+rVV10 single point with independent-particle optics (18 atoms, 144 k-points, 176 bands, k·p interpolation between the k-points, spin-polarised): 2.5 min on 16 vCPUs (Intel Xeon).", "r²SCAN+U+rVV10 single point with independent-particle optics (18 atoms, 144 k-points, 1 k-point for the optics, 47 empty bands, spin-polarised): 80 s on 16 vCPUs (Intel Xeon).", "Together these used 92 vCPU-minutes."]}}